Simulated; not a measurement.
{"formula": "TiRhPtAl", "space_group": "I-4m2", "property": "plasma frequency and Fermi velocity", "method": {"name": "r²SCAN", "program": "The DFT code and BoltzTraP2 26.3.1", "known_error": "In our tests on 28 metals, its plasma frequencies missed the measured ones by 13% in the median and were mostly too high, most of all in the magnets Fe and FeSn, at 1.7 and 2.6 times the measured."}, "notes": ["BoltzTraP2 interpolated the bands from 2041 irreducible k-points. The sums over the Fermi surface are at 300 K, without spin–orbit coupling. The plasma frequency is Drude's, unscreened. All electrons are taken to have one mean free path λ, which isn't calculated. Correlations that make electrons heavier are left out."], "values": {"plasma_frequency_eV": 2.89, "rms_fermi_velocity_1e5_m_per_s": 4.69, "resistivity_times_mean_free_path_1e-16_ohm_m2": 29.6, "lowest_plasma_frequency_eV": 2.15, "highest_plasma_frequency_eV": 3.96, "resistivity_times_mean_free_path_along_best_axis_1e-16_ohm_m2": 17.8, "resistivity_times_mean_free_path_along_worst_axis_1e-16_ohm_m2": 44.2}, "structure": {"cell": {"a": 4.015, "c": 7.174}, "sites": [["Ti", "2a", 0, 0, 0], ["Rh", "2c", 0, 0.5, 0.25], ["Pt", "2d", 0, 0.5, 0.75], ["Al", "2b", 0, 0, 0.5]], "relaxed_in": "r²SCAN", "starting_structure": "a calculated one from the Alexandria database"}, "ground_state": {"method": "r²SCAN", "program": "dft", "energy_above_hull_meV_per_atom": 16, "magnetic_order": "none"}, "notes_on_the_results": {"notes": ["The plasma frequency is 2.15 eV in the ab plane and 3.96 along c, with a root mean square of 2.89. On their own k-mesh, these sums have 0.21 states per eV and atom at the Fermi level.", "The resistivity times λ is 44.2 × 10⁻¹⁶ Ω m² in the ab plane and 17.8 along c, with a harmonic mean of 29.6."]}, "run_times": {"this_property": ["r²SCAN single point with band energies, 6 runs (4 atoms, 800 k-points): from 13 s (bands at 163 k-points) to 24 s (bands at 851 k-points) on 4 vCPUs (AMD EPYC), summing to 1.8 min.", "r²SCAN single point with band energies (4 atoms, 800 k-points, bands at 2,041 k-points): 16 s on 16 vCPUs (AMD EPYC).", "BoltzTraP2, band interpolation and Boltzmann transport, 4 runs (4 atoms, 5 bands): from 7 s (163 irreducible k-points) to 26 s (2,041 irreducible k-points) on 4 vCPUs (AMD EPYC), summing to 50 s.", "Together these used 15 vCPU-minutes."]}}